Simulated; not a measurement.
{"fragment": "SiH2CH3", "formula": "SiCH5", "face": "Ni(111)", "about": "Part of a network of reactions for the thermal atomic layer deposition of Ni on itself. The slab was cut from the crystal at rev-vdW-DF2's lattice (a = 3.497 Å), and is 6.1 Å thick, with its lowest 50% of atoms held. It's a magnet in rev-vdW-DF2, with up to 0.7 μB on an atom, and the learned potentials that proposed its structures take no spin. In rev-vdW-DF2's tests of this slab with Cl, CO and an adatom, a finer k-mesh than the energies' moved an energy of adsorption by up to 0.01 eV (0.8%), a wider cell (where the site was the same) by 0.007 eV (0.4%), and more held layers by 0.01 eV (0.6%), where the percentages are of those energies' mean size. r²SCAN+rVV10 makes the clean slab a stronger magnet than rev-vdW-DF2 does (0.81 μB an atom against 0.65), and can stand apart on it: counted from CH₄ and H₂, it puts a C atom 0.48 eV higher, against at most 0.13 on the pure metals without spin.", "method": "Plane-wave PAW DFT. rev-vdW-DF2 made the structures and vibrations, from starts that learned potentials proposed, and r²SCAN+rVV10, optB88-vdW and RPBE are single points on those structures. optB88-vdW is close kin to rev-vdW-DF2, so their agreement shows little, and RPBE has no dispersion, so it binds large fragments too weakly. A star marks what is adsorbed. Each fragment is alone in its cell on a clean face, where a film that grows is crowded and rough. Energies are electronic, with no zero-point energy unless they say so. The slab is Ni64, with its lowest 32 atoms held, in a cell of 0.85 nm² by 22.5 Å, with a dipole correction. Its k-mesh is 2×2 shifted for structures and 3×3 shifted for energies, which are extrapolated from a Gaussian smearing of 0.2 eV. Each energy had a search for lower electronic states. rev-vdW-DF2's also tested for a magnet, and the other methods have spin only where it found one. Free molecules and solids were relaxed in rev-vdW-DF2 too, in cells and meshes of their own, and each method has one cutoff for them and the slab. Atoms count as bonded within 1.22 times the sum of their covalent radii plus 0.1 Å, and hollows of different stacking aren't told apart. Wavenumbers are with the slab held still, so by the reduced mass the stretch of a bond to one of its atoms is too low, by up to about half where that atom is much the lighter.", "search": "The learned potential PET-MAD relaxed 40 starts, which were made by docking it at random sites. It then tried 16 changes to the lowest. Another learned potential relaxed 96 more starts. DFT relaxed 2 of the proposed structures.", "known_errors": ["Against 9 binding energies of H, O and small molecules on Ru, Rh and Ir, derived from measurements, the mean absolute error was 0.33 eV (29% of the mean size) in rev-vdW-DF2, 0.49 (43%) in r²SCAN+rVV10, 0.33 (29%) in optB88-vdW and 0.29 (25%) in RPBE. In rev-vdW-DF2, all of them were too strong. RPBE's error is mostly that of NH₃ and two alkanes, which it binds too weakly or not at all. In rev-vdW-DF2, 7 differences between them of over 0.2 eV (0.61 on average) were 25% off, and 100% had the right sign. So rev-vdW-DF2 missed our pass mark (0.2 eV and 25%, with differences under 50% off and 85% right in sign). Trends between faces are barely tested. No measured case had a halogen, a precursor or a large ligand, or was on Mo or a compound.", "A random 75 early fragments were searched again, about three times as hard and from another seed. In rev-vdW-DF2 that found a state over 0.1 eV lower (3% of a mean formation energy) in 6 of them, by at most 0.8 eV. The larger ones among them had had about 50 to 65 starts on PET-MAD, where later ones have 112."], "first_starts_that_became_something_else_on_PET-MAD": {"SiCH3* + 2 H*": 28, "SiHCH3* + H*": 2}, "formation_energy_eV": {"reaction": "CH4(g) + SiH4(g) → SiH2CH3* + 1.5 H2(g)", "rev-vdW-DF2": -1.6, "r²SCAN+rVV10": -1.77, "optB88-vdW": -1.43, "RPBE": -0.73, "range": "1.04 eV, 75% of their mean size (0.34 eV without RPBE)", "signs": "agree"}, "in_rev-vdW-DF2": {"bonded": "Si to 3 Ni; H to 1 Ni (×2)", "bonds_to_the_slab_Å": {"Si5–Ni(s)": [2.19, 2.22, 2.23], "H6–Ni(s)": [1.55], "H7–Ni(s)": [1.55]}, "own_bonds_Å": {"C1–H2": 1.1, "C1–H3": 1.1, "C1–H4": 1.1, "C1–Si5": 1.87, "Si5–H6": 1.77, "Si5–H7": 1.77}, "bader_charge_e": 0.34, "bader_charges_e": {"C1": -0.72, "H2": 0.04, "H3": 0.04, "H4": 0.04, "Si5": 1.72, "H6": -0.38, "H7": -0.38}, "work_function_eV": {"clean": 5.33, "with_it": 4.52}, "d_band_centre_of_the_bonded_atoms_when_clean_eV": -1.46, "moment_of_the_cell_μB": {"clean": 41.45, "with_it": 40.2}, "largest_move_of_a_slab_atom_Å": 0.12, "wavenumbers_cm-1": "84 90 133 211 231 278 326 389 697 707 723 810 820 1224 1394 1397 1640 1650 2947 3030 3034", "structure_Å": "C1 0.00 0.00 3.52; H2 0.90 0.57 3.79; H3 0.00 -0.95 4.08; H4 -0.89 0.58 3.80; Si5 0.00 -0.32 1.68; H6 1.37 -1.43 1.61; H7 -1.38 -1.43 1.61; Ni(s) -1.31 -1.15 0.09; Ni(s) 1.29 -1.16 0.08; Ni(s) -0.01 1.09 0.00"}, "run_times": ["a search for a fragment's poses with the learned potential PET-MAD (71 atoms): 220 s on 16 vCPUs (Intel Xeon).", "relaxations with a learned potential, and not DFT (71 atoms): 15 s on one shared H100.", "rev-vdW-DF2 relaxation of a slab, 3 runs (64 to 71 atoms): 78 to 257 s each on 16 vCPUs (AMD EPYC).", "rev-vdW-DF2 single point on a slab, with a search for lower electronic states, 3 runs (64 to 71 atoms): 145 to 184 s each on 16 vCPUs (AMD EPYC, Intel Xeon).", "r²SCAN+rVV10 single point on a slab, with a search for lower electronic states, 2 runs (64 to 71 atoms): 319 to 550 s each on 16 vCPUs (AMD EPYC, Intel Xeon).", "optB88-vdW single point on a slab, with a search for lower electronic states, 2 runs (64 to 71 atoms): 158 to 258 s each on 16 vCPUs (AMD EPYC).", "RPBE single point on a slab, with a search for lower electronic states, 2 runs (64 to 71 atoms): 137 to 316 s each on 16 vCPUs (AMD EPYC, Intel Xeon).", "rev-vdW-DF2 force constants of an adsorbate by finite differences in the DFT code, 2 runs (71 atoms): 340 to 387 s each on 16 vCPUs (AMD EPYC)."]}